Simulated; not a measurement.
{"formula": "Ti4V2O9", "space_group": "Cc", "property": "a calculation that gave no result", "of": {"calculation": "the electrons' response", "settings": {"functional": "hse06"}}, "method": {"name": "the electrons' response in HSE06, for the crystal as relaxed in r²SCAN+U (U = 1.4 eV on Ti and 1 eV on V)", "program": "dft"}, "notes": ["The remaining notes are on the crystal's structure and ground state.", "In our tests on oxides, the gap in r²SCAN with a U missed measured ones by 0.5 eV on average, and was about as often too wide as too narrow.", "r²SCAN+U can choose the wrong magnetic order, or give one to a crystal that really has none.", "With a U, an order of the d orbitals can distort a crystal far more than it really does."], "structure": {"cell": {"a": 8.812, "b": 5.121, "c": 14.045, "beta": 90.64}, "sites": [["Ti", "4a", 0, 0.0002, 0], ["Ti", "4a", 0.0005, 0.0136, 0.295], ["Ti", "4a", 0.3325, 0.0097, 0.134], ["Ti", "4a", 0.3393, 0.0008, 0.8361], ["V", "4a", 0.1687, 0.4951, 0.4676], ["V", "4a", 0.171, 0.4874, 0.661], ["O", "4a", 0.0123, 0.3241, 0.5641], ["O", "4a", 0.1495, 0.1365, 0.398], ["O", "4a", 0.1665, 0.1844, 0.0653], ["O", "4a", 0.1782, 0.1336, 0.737], ["O", "4a", 0.334, 0.3411, 0.5632], ["O", "4a", 0.3437, 0.3186, 0.2356], ["O", "4a", 0.3567, 0.3516, 0.8992], ["O", "4a", 0.4841, 0.1583, 0.7313], ["O", "4a", 0.4973, 0.1987, 0.3964]], "relaxed_in": "r²SCAN+U (U = 1.4 eV on Ti and 1 eV on V)", "starting_structure": "a calculated one from the Alexandria database"}, "ground_state": {"method": "r²SCAN+U", "program": "dft", "energy_above_hull_meV_per_atom": 9, "magnetic_order": "antiferromagnetic"}, "notes_on_the_results": {"notes": ["It was stopped before it finished.", "The remaining notes are on the crystal's structure and ground state.", "The crystal's relaxation began in space group P-3c1 with 30 atoms in the primitive cell, and didn't keep that symmetry."]}, "run_times": {"this_calculation": ["HSE06 single point (60 atoms, 16 k-points, spin-polarised): 2.6 h on 16 vCPUs (AMD EPYC).", "HSE06 DFPT permittivity and Born charges with their ground state, unfinished (60 atoms, 16 k-points, spin-polarised): 12 h on 32 vCPUs (AMD EPYC).", "Together these used 416 vCPU-hours."]}}